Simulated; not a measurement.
{"series": "On chlorides, heavier halides and chlorinated surfaces, a metal atom takes as many CF₃COO as its valence", "what_changes": "the surface", "about": "These values are gathered from the members' own records, and the series may have further members that aren't given here. A pair of members is compared in the methods that have both. The methods disagree on it if two put it in opposite orders, each by more than any stated margin, and it's otherwise too close to tell if one is within that margin. Signs are counted likewise. A percentage is null where the mean size is within the margin. Agreement between methods doesn't show that they're right.", "quantities": [{"quantity": "the energy to take up the last ligand from its acid, in eV"}, {"quantity": "the energy for the atom to leave with its ligands, in eV"}, {"quantity": "the energy of the whole removal from this site, in eV"}, {"quantity": "the energy of the whole removal from the bulk crystal, in eV", "methods_and_checks": ["A model of a step in thermal atomic layer etching. Materials and reagents are varied systematically, so this pair needn't be a known or workable etch. Each value is the energy of its equation's right side less the left, so a large positive one is a very unfavourable step. What isn't in square brackets is a gas. Each gas is the one written molecule, though some would condense or form dimers, as those of Al and Ga do strongly. Plane-wave PAW DFT, with no zero-point terms. Learned potentials proposed the structures, r²SCAN+rVV10 converged them, and any other method is a single point on those. RPBE has no dispersion term, so can put a state that dispersion binds, as it does a large adsorbed molecule, far too high. This sort missed our check against the temperatures at which chlorosilanes and TiCl₄ begin to etch fluoride powders, which tests only an order. Over 17 cases, the energy of an atom's whole removal from one flat face in r²SCAN+rVV10 put 28 of 38 like pairs (74%) in the measured order, where the mark was 75% and chance gives 50%. Those cases rest on seven slabs, and no other ligand or sort of surface was tested. With two or more ligands on the atom, one search alone can miss a far lower form. "], "members": [{"member": "AgCl(100)", "note": "[Ag's share of the crystal] + CF₃COOH → Ag(CF₃COO) + HCl. It doesn't depend on the face. Its own record lists a doubt.", "r²SCAN+rVV10": 2.94, "HSE06-D3(BJ)": 2.95, "rev-vdW-DF2": 2.51, "RPBE": 1.55, "ωB97M-V": 2.77}, {"member": "CuCl(110)", "note": "[Cu's share of the crystal] + CF₃COOH → Cu(CF₃COO) + HCl. It doesn't depend on the face. Its own record lists a doubt.", "r²SCAN+rVV10": 3.27, "HSE06-D3(BJ)": 3.21, "rev-vdW-DF2": 2.84, "RPBE": 2.05, "ωB97M-V": 2.89}, {"member": "CuCl₂(001)", "note": "[Cu's share of the crystal] + 2 CF₃COOH → Cu(CF₃COO)₂ + 2 HCl. It doesn't depend on the face.", "r²SCAN+rVV10": 2.19, "HSE06-D3(BJ)": 2.36, "rev-vdW-DF2": 2.0, "RPBE": 1.12}, {"member": "LaCl₃(10-10)", "note": "[La's share of the crystal] + 3 CF₃COOH → La(CF₃COO)₃ + 3 HCl. It doesn't depend on the face.", "r²SCAN+rVV10": 2.97, "HSE06-D3(BJ)": 3.26, "rev-vdW-DF2": 2.64, "RPBE": 1.3, "ωB97M-V": 3.18}, {"member": "MgCl₂(10-14)", "note": "[Mg's share of the crystal] + 2 CF₃COOH → Mg(CF₃COO)₂ + 2 HCl. It doesn't depend on the face.", "r²SCAN+rVV10": 2.18, "HSE06-D3(BJ)": 2.36, "rev-vdW-DF2": 1.91, "RPBE": 1.19, "ωB97M-V": 2.23}, {"member": "MnCl₂(10-14)", "note": "[Mn's share of the crystal] + 2 CF₃COOH → Mn(CF₃COO)₂ + 2 HCl. It doesn't depend on the face.", "r²SCAN+rVV10": 2.61, "HSE06-D3(BJ)": 2.8, "rev-vdW-DF2": 2.29, "RPBE": 1.44, "ωB97M-V": 2.72}, {"member": "NiCl₂(10-14)", "note": "[Ni's share of the crystal] + 2 CF₃COOH → Ni(CF₃COO)₂ + 2 HCl. In r²SCAN+rVV10 another spin of Ni(CF₃COO)₂ lies within 0.3 eV, which the other methods didn't calculate and may prefer. It doesn't depend on the face.", "r²SCAN+rVV10": 2.96, "HSE06-D3(BJ)": 3.01, "rev-vdW-DF2": 2.71, "RPBE": 1.69, "ωB97M-V": 2.94}, {"member": "α-PdCl₂(110)", "note": "[Pd's share of the crystal] + 2 CF₃COOH → Pd(CF₃COO)₂ + 2 HCl. It doesn't depend on the face.", "r²SCAN+rVV10": 2.6, "HSE06-D3(BJ)": 2.89, "rev-vdW-DF2": 2.36, "RPBE": 1.44}], "agreement": {"margin": 0.03, "all methods but RPBE": {"on_each_member's_sign": {"agree": 8, "disagree": 0}, "on_each_pair's_order": {"agree": 21, "disagree": 3, "too_close_to_tell": 4}}, "all methods": {"on_each_member's_sign": {"agree": 8, "disagree": 0}, "on_each_pair's_order": {"agree": 19, "disagree": 7, "too_close_to_tell": 2}}, "HSE06-D3(BJ) against r²SCAN+rVV10": {"on_each_member's_sign": {"agree": 8, "disagree": 0}, "on_each_pair's_order": {"agree": 22, "disagree": 1, "too_close_to_tell": 5}, "mean_difference": 0.14, "mean_absolute_difference_as_percent_of_the_mean_size": 5.7, "mean_absolute_difference_in_changes_between_members_as_percent_of_their_mean_size": 33.1}, "rev-vdW-DF2 against r²SCAN+rVV10": {"on_each_member's_sign": {"agree": 8, "disagree": 0}, "on_each_pair's_order": {"agree": 23, "disagree": 0, "too_close_to_tell": 5}, "mean_difference": -0.308, "mean_absolute_difference_as_percent_of_the_mean_size": 11.3, "mean_absolute_difference_in_changes_between_members_as_percent_of_their_mean_size": 22.6}, "ωB97M-V against r²SCAN+rVV10": {"on_each_member's_sign": {"agree": 6, "disagree": 0}, "on_each_pair's_order": {"agree": 10, "disagree": 2, "too_close_to_tell": 3}, "mean_difference": -0.0333, "mean_absolute_difference_as_percent_of_the_mean_size": 5.6, "mean_absolute_difference_in_changes_between_members_as_percent_of_their_mean_size": 58.9}, "RPBE against r²SCAN+rVV10": {"on_each_member's_sign": {"agree": 8, "disagree": 0}, "on_each_pair's_order": {"agree": 21, "disagree": 2, "too_close_to_tell": 5}, "mean_difference": -1.24, "mean_absolute_difference_as_percent_of_the_mean_size": 45.8, "mean_absolute_difference_in_changes_between_members_as_percent_of_their_mean_size": 52.1}}}]}